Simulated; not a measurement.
{"fragment": "Co(Me-amd)2", "formula": "CoC8H18N4", "abbreviations": {"Me-amd": "N,N'-dimethylacetamidinate, C4H9N2"}, "face": "CoAl(110)", "about": "Part of a network of reactions for the thermal atomic layer deposition of CoAl on itself. The slab was cut from the crystal at rev-vdW-DF2's lattice (a = 2.839 Å), and is 6.2 Å thick, with its lowest 50% of atoms held and Al and Co outermost. It's the face that NiAl and RhAl have lowest in rev-vdW-DF2, and its surface energy is 5% above that of CoAl's own lowest, (210), at the middle of the film's range of chemical potentials. In rev-vdW-DF2's tests of this slab with Cl, CO and an adatom, a finer k-mesh than the energies' moved an energy of adsorption by up to 0.02 eV (0.8%), a wider cell (where the site was the same) by 0.006 eV (0.3%), and more held layers by 0.04 eV (1.9%), where the percentages are of those energies' mean size. The clean slab has no moment in rev-vdW-DF2, but r²SCAN+rVV10 has a magnetic state that is 41 meV an atom lower, which isn't used.", "method": "Plane-wave PAW DFT. rev-vdW-DF2 made the structures and vibrations, from starts that learned potentials proposed, and r²SCAN+rVV10, optB88-vdW and RPBE are single points on those structures. optB88-vdW is close kin to rev-vdW-DF2, so their agreement shows little, and RPBE has no dispersion, so it binds large fragments too weakly. A star marks what is adsorbed. Each fragment is alone in its cell on a clean face, where a film that grows is crowded and rough. Energies are electronic, with no zero-point energy unless they say so. The slab is Al56Co56, with its lowest 56 atoms held, in a cell of 1.60 nm² by 25 Å, with a dipole correction. Its k-mesh is 2×2 shifted for structures and 2×2 shifted for energies, which are extrapolated from a Gaussian smearing of 0.2 eV. Each energy had a search for lower electronic states. rev-vdW-DF2's also tested for a magnet, and the other methods have spin only where it found one. Free molecules and solids were relaxed in rev-vdW-DF2 too, in cells and meshes of their own, and each method has one cutoff for them and the slab. Atoms count as bonded within 1.22 times the sum of their covalent radii plus 0.1 Å, and hollows of different stacking aren't told apart. Wavenumbers are with the slab held still, so by the reduced mass the stretch of a bond to one of its atoms is too low, by up to about half where that atom is much the lighter.", "search": "The learned potential PET-MAD relaxed 112 starts, which were made by bringing the free molecule down onto the face, and as that could put its centre on the slab, 72 more that were docked. It then tried 96 changes to the lowest. Another learned potential relaxed 144 more starts. DFT relaxed 4 of the proposed structures.", "known_errors": ["Against 9 binding energies of H, O and small molecules on Ru, Rh and Ir, derived from measurements, the mean absolute error was 0.33 eV (29% of the mean size) in rev-vdW-DF2, 0.49 (43%) in r²SCAN+rVV10, 0.33 (29%) in optB88-vdW and 0.29 (25%) in RPBE. In rev-vdW-DF2, all of them were too strong. RPBE's error is mostly that of NH₃ and two alkanes, which it binds too weakly or not at all. In rev-vdW-DF2, 7 differences between them of over 0.2 eV (0.61 on average) were 25% off, and 100% had the right sign. So rev-vdW-DF2 missed our pass mark (0.2 eV and 25%, with differences under 50% off and 85% right in sign). Trends between faces are barely tested. No measured case had a halogen, a precursor or a large ligand, or was on Mo or a compound.", "In all 26 whole reactions that were checked against tabulated enthalpies (of metal halides, carbonyls and RuO₄), all four methods put the way from the gaseous precursor to the film too far uphill, by a mean 1.6 to 1.9 eV a molecule (47% to 57% of the mean size). Their spread doesn't show this error, and how it's shared among the steps is unknown.", "A random 75 early fragments were searched again, about three times as hard and from another seed. In rev-vdW-DF2 that found a state over 0.1 eV lower (3% of a mean formation energy) in 6 of them, by at most 0.8 eV. The larger ones among them had had about 50 to 65 starts on PET-MAD, where later ones have 112."], "adsorption_energy_eV": {"reaction": "Co(Me-amd)2(g) → Co(Me-amd)2*", "unpaired_electrons_in_the_gas": 1, "rev-vdW-DF2": -3.69, "r²SCAN+rVV10": -3.92, "optB88-vdW": -3.6, "RPBE": -0.7, "range": "3.22 eV, 108% of their mean size (0.32 eV without RPBE)", "signs": "agree"}, "formation_energy_eV": {"reaction": "Co(solid) + 8 CH4(g) + 4 NH3(g) → Co(Me-amd)2* + 13 H2(g)", "rev-vdW-DF2": 6.95, "r²SCAN+rVV10": 7.92, "optB88-vdW": 6.76, "RPBE": 11.54, "range": "4.78 eV, 58% of their mean size (1.16 eV without RPBE)", "signs": "agree"}, "desorption": {"about": "Whole, by detailed balance with an ideal gas, assuming that every collision sticks with no barrier, on 15 sites a nm². It may react sooner. The adsorbate's atoms vibrate harmonically on a rigid slab, with imaginary modes and those under 50 cm⁻¹ raised to that, which understates the entropy of what is loosely bound.", "°C": [200, 300, 400], "rev-vdW-DF2_zero_point_change_on_adsorbing_eV": 0.12, "free_energy_of_adsorption_at_10_Pa_eV": {"rev-vdW-DF2": [-1.68, -1.27, -0.86], "r²SCAN+rVV10": [-1.91, -1.5, -1.1], "optB88-vdW": [-1.59, -1.18, -0.78]}, "log10_rate_constant_per_s": {"rev-vdW-DF2": [-14.2, -7.5, -2.8], "r²SCAN+rVV10": [-16.6, -9.5, -4.6], "optB88-vdW": [-13.3, -6.7, -2.2], "range": [3.3, 2.8, 2.4]}, "unbound_at_this_structure_or_too_weakly_bound_for_a_rate_in": ["RPBE"]}, "in_rev-vdW-DF2": {"bonded": "Co to 1 Al; N to 1 Co (×4)", "bonds_to_the_slab_Å": {"Co1–Al(s)": [2.36], "N6–Co(s)": [2.02], "N12–Co(s)": [2.02], "N21–Co(s)": [2.02], "N27–Co(s)": [2.02]}, "own_bonds_Å": {"Co1–N6": 2.02, "C2–N6": 1.48, "Co1–C7": 1.99, "N6–C7": 1.38, "C7–C8": 1.51, "Co1–N12": 2.02, "C7–N12": 1.38, "N12–C13": 1.48, "Co1–N21": 2.02, "C17–N21": 1.48, "Co1–C22": 1.99, "N21–C22": 1.38, "C22–C23": 1.51, "Co1–N27": 2.02, "C22–N27": 1.38, "N27–C28": 1.48}, "bader_charge_e": -0.67, "bader_charges_e": {"Co1": 0.45, "C2": 0.3, "N6": -1.03, "C7": 0.71, "C8": 0.03, "N12": -1.03, "C13": 0.3, "C17": 0.3, "N21": -1.03, "C22": 0.72, "C23": 0.02, "N27": -1.03, "C28": 0.3}, "work_function_eV": {"clean": 5.01, "with_it": 3.4}, "d_band_centre_of_the_bonded_atoms_when_clean_eV": -0.72, "largest_move_of_a_slab_atom_Å": 0.31, "wavenumbers_cm-1": "34 45 62 82 91 102 110 138 164 190 191 198 217 242 250 260 275 286 297 312 336 357 371 377 397 406 406 410 436 508 511 519 525 574 580 758 761 928 931 994 995 1001 1005 1075 1077 1082 1085 1092 1095 1096 1098 1117 1121 1300 1308 1323 1324 1355 1357 1386 1389 1392 1393 1404 1409 1417 1420 1422 1426 1432 1434 1442 1446 1448 1449 2898 2900 2901 2903 2947 2958 2966 2967 2970 2970 2989 2990 2995 2996 3006 3020 3042 3071", "poses_and_their_eV_above_it_on_the_structures_mesh": [["Co to 2 Al and 1 Co; N to 1 Al and 1 Co; C to 1 Co; N to 1 Co (×2); N to 1 Al", -0.01], ["Co to 1 Al; N to 1 Co (×4)", 0.0], ["Co to 1 Al; N to 1 Co (×4); C to 1 Co", 0.02], ["Co to 1 Al; N to 1 Co (×4); C to 1 Co (×2)", 0.11]], "structure_Å": "Co1 0.00 0.00 2.04; C2 -0.96 -2.78 2.79; H3 -1.91 -2.84 2.25; H4 -0.61 -3.82 2.93; H5 -1.13 -2.31 3.78; N6 0.01 -2.02 1.98; C7 1.09 -1.53 2.69; C8 1.51 -2.06 4.04; H9 0.88 -2.90 4.35; H10 2.55 -2.43 3.96; H11 1.48 -1.30 4.82; N12 1.90 -0.67 1.98; C13 2.95 -0.03 2.79; H14 3.36 0.82 2.24; H15 2.57 0.31 3.77; H16 3.78 -0.74 2.96; C17 0.96 2.77 2.80; H18 1.10 2.32 3.80; H19 1.92 2.81 2.28; H20 0.62 3.81 2.92; N21 0.00 2.02 1.98; C22 -1.09 1.54 2.68; C23 -1.47 2.09 4.04; H24 -2.57 2.09 4.14; H25 -1.06 1.50 4.87; H26 -1.12 3.12 4.14; N27 -1.90 0.68 1.98; C28 -2.94 0.03 2.80; H29 -2.56 -0.26 3.80; H30 -3.31 -0.87 2.27; H31 -3.80 0.70 2.92; Al(s) 0.00 0.00 -0.31; Co(s) 0.02 -2.43 0.00; Co(s) 2.29 -0.83 0.00; Co(s) -0.01 2.43 0.00; Co(s) -2.28 0.82 0.00"}, "doubts": ["Some of these results are doubtful; see the notes after them."], "notes_on_the_results": {"doubts": ["Each method takes the free molecule at its own lowest spin, with 1 unpaired electron in rev-vdW-DF2, but 3 in r²SCAN+rVV10. On the surface they all began from rev-vdW-DF2's spin, so one that favours another may bind it too weakly, by up to several tenths of an eV."]}, "run_times": ["a search for a fragment's poses with the learned potential PET-MAD (143 atoms): 2,549 s on 16 vCPUs (AMD EPYC).", "relaxations with a learned potential, and not DFT (143 atoms): 47 s on one shared H100.", "rev-vdW-DF2 relaxation of a slab, 5 runs (112 to 143 atoms): 90 to 1,977 s each on 16 vCPUs (AMD EPYC, Intel Xeon).", "rev-vdW-DF2 single point on a slab, with a search for lower electronic states, 4 runs (112 to 143 atoms): 39 to 6,158 s each on 16 vCPUs (AMD EPYC, Intel Xeon).", "r²SCAN+rVV10 single point on a slab, with a search for lower electronic states, 2 runs (112 to 143 atoms): 229 to 686 s each on 16 vCPUs (AMD EPYC, Intel Xeon).", "optB88-vdW single point on a slab, with a search for lower electronic states, 2 runs (112 to 143 atoms): 48 to 59 s each on 16 vCPUs (AMD EPYC).", "RPBE single point on a slab, with a search for lower electronic states, 2 runs (112 to 143 atoms): 37 to 41 s each on 16 vCPUs (AMD EPYC).", "rev-vdW-DF2 force constants of an adsorbate by finite differences in the DFT code, 6 runs (143 atoms): 738 to 2,575 s each on 16 vCPUs (AMD EPYC, Intel Xeon)."]}